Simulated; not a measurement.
{"material": "amorphous Si₅₂Al₂₅Zr₂₃ oxide", "nominal_atomic_percent": {"Al": 8.7, "O": 65.22, "Si": 18.09, "Zr": 8.0}, "how_its_cells_were_made": "The learned potential PET-MAD-S 1.6 cooled 6 melts of about 100 atoms (starting temperature 3600 to 4300 K) at 80 to 95 K/ps, with its pressure corrected to DFT's, to 45% of their starting temperature, and then to 300 K in a few ps. VASP, in r²SCAN+rVV10 without spin, then relaxed each glass's atoms and volume at 0 K. Springs kept the hot anions from pairing. So fast a quench leaves more disorder than a real glass has, and the composition may really crystallise or unmix.", "cell": "Number 3 of 6. One cell's values scatter about the glass's.", "atoms_in_the_cell": {"Al": 8, "O": 64, "Si": 18, "Zr": 8}, "structure": {"method": "A learned potential's quench, last relaxed in r²SCAN+rVV10 by our DFT code.", "cubic_cell_side_angstrom": 11.007, "positions_angstrom": {"Al": [[10.19, 0.59, 8.55], [5.97, 0.2, 6.72], [5.19, 6.65, 7.3], [10.16, 10.27, 0.07], [6.01, 8.28, 2.62], [10.78, 6.1, 9.27], [3.19, 4.68, 7.35], [4.96, 6.69, 4.57]], "O": [[3.59, 10.67, 3.53], [9.02, 9.76, 5.27], [0.28, 2.54, 0.44], [5.66, 9.01, 1.12], [3.98, 7.2, 6.06], [9.16, 8.48, 8.03], [7.2, 1.02, 5.83], [1.06, 7.03, 10.06], [0.9, 6.72, 4.68], [8.63, 10.44, 0.97], [2.48, 1.26, 10.53], [6.33, 6.71, 5.72], [8.95, 10.83, 9.53], [10.41, 0.29, 6.9], [2.46, 9.07, 5.07], [4.87, 4.98, 7.34], [8.11, 4.69, 6.01], [7.6, 2.02, 1.31], [8.28, 7.08, 1.57], [9.73, 8.84, 2.95], [10.87, 6.61, 1.92], [0.28, 10.82, 4.43], [10.37, 8.56, 0.42], [0.14, 4.53, 9.77], [2.84, 5.78, 1.67], [0.49, 0.02, 1.11], [10.52, 4.39, 4.96], [7.1, 4.67, 1.22], [4.02, 5.4, 4.04], [5.06, 7.72, 8.65], [8.49, 5.24, 3.46], [1.96, 5.1, 6.12], [3.27, 7.83, 10.6], [6.24, 6.56, 2.95], [2.68, 6.18, 8.25], [7.15, 9.41, 3.26], [6.42, 10.96, 10.4], [3.74, 1.94, 5.23], [3.91, 3.43, 2.37], [7.36, 8.63, 9.81], [2.41, 0.56, 7.18], [1.69, 4.34, 3.55], [7.37, 6.57, 7.91], [4.03, 10.46, 9.66], [1.96, 8.78, 2.1], [4.71, 8.33, 3.83], [2.2, 8.67, 8.25], [6.83, 10.3, 7.92], [0.11, 8.83, 6.27], [2.18, 1.34, 2.2], [2.92, 3.01, 7.67], [6.11, 2.9, 10.43], [4.95, 10.14, 5.77], [9.17, 6.54, 9.78], [8.85, 3.54, 10.65], [8.51, 0.41, 3.43], [8.45, 2.79, 4.29], [9.01, 7.09, 5.85], [0.32, 10.63, 9.58], [6.19, 1.38, 3.46], [4.89, 0.96, 1.22], [4.88, 1.28, 7.63], [10.34, 2.2, 8.98], [0.02, 6.67, 7.57]], "Si": [[8.65, 9.79, 3.69], [10.39, 3.21, 10.21], [7.55, 5.8, 2.28], [3.51, 1.77, 6.85], [9.76, 7.77, 1.69], [3.14, 4.75, 2.89], [3.96, 9.55, 4.69], [2.44, 7.4, 9.26], [10.5, 10.28, 5.71], [7.74, 6.21, 6.33], [7.57, 1.45, 4.35], [0.98, 5.09, 4.8], [7.47, 10.27, 9.35], [7.41, 3.29, 0.36], [10.05, 7.76, 6.88], [8.24, 7.51, 8.97], [1.37, 1.39, 0.75], [8.95, 4.26, 4.67]], "Zr": [[1.57, 10.44, 2.98], [2.19, 10.67, 8.86], [4.76, 1.4, 10.37], [4.16, 1.7, 3.24], [1.98, 7.39, 6.24], [5.07, 8.85, 10.22], [1.58, 7.15, 1.12], [6.99, 0.19, 1.6]]}}, "density": {"method": "The volume that VASP's r²SCAN+rVV10 gave after the learned potential's quench.", "known_error": "It was 4% from the measured density (root mean square) in 45 oxide glasses and dense films.", "g_per_cm3": 3.08}, "thermal_conductivity": {"method": "Calculated by the harmonic theory of Allen and Feldman, in r²SCAN+rVV10 without spin, by our plane-wave PAW DFT code. That relaxed the cell's atoms again at its volume, to 0.003 eV/Å, and found its force constants by perturbation theory, at 500 eV and Γ. They were interpolated to 4×4×4 wavevectors, with the long-ranged forces of the Born charges. A mode's diffusivity sums its couplings to the others by the heat flux, and we gave that sum's delta function a Gaussian's standard deviation of 1.4 meV, which is four spacings of the lower half of the modes. The modes have Bose–Einstein statistics, and the structure is frozen at every temperature. Anharmonicity, the long free paths of sound waves, any electrons' heat and a film's interfaces are left out.", "known_error": "It usually reads low, and it failed its check on films. For about 55 bulk oxide glasses at room temperature, it gave a median 0.8 of the measured value, and 0.65 to 1.1 for eight in ten. About a quarter of those were measured as diffusivities, which we multiplied by our own heat capacities. For 19 oxide and nitride films the median was 0.8 too, but that range was 0.5 to 1.6, and it predicted the changes between one laboratory's films no better than assuming none. In–Zn and In–Ga–Zn oxides read 0.45 to 0.75, and no oxide of Hf or Zr could be checked. Other temperatures are nearly unchecked, and the cold values can be much lower still, as Si₃N₄'s was at 100 K.", "at_300_k_w_per_m_k": 0.832, "along_x_y_and_z_at_300_k_w_per_m_k": [0.891, 0.849, 0.757], "by_temperature_w_per_m_k": {"100 K": 0.418, "150 K": 0.58, "200 K": 0.692, "250 K": 0.772, "300 K": 0.832, "400 K": 0.915, "500 K": 0.966, "600 K": 0.999}}, "dielectric_response": {"method": "Perturbation theory in r²SCAN+rVV10 by our DFT code, on a shifted 2×2×2 mesh, with the ions' part from the harmonic modes at Γ. One soft mode can dominate that part in a cell.", "known_error": "These weren't themselves checked against measurements. In 356 oxide cells both constants were a median 2% above those of a method in VASP, whose static constant erred by about 25% against measured oxides. That one was 1.6 to 1.8 times too high for five of nine films with much La or Zr, and only 0.4 to 0.6 of the four highest measured constants, those of Nb₂O₅, SrTa₂O₆, LaLuO₃ and a bismuth borate.", "electronic_dielectric_constant": 2.74, "static_dielectric_constant": 7.52, "mean_born_charges_e": {"Al": 2.85, "O": -1.84, "Si": 3.32, "Zr": 4.4}}, "run_times": ["r²SCAN+rVV10 relaxation, perturbation theory with a field and Allen–Feldman sums in our DFT code (98 atoms): 416 s on 16 vCPUs (AMD EPYC)."]}